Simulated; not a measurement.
{"formula": "BaMo2TeO9", "space_group": "P2_1", "property": "Raman spectrum", "method": {"name": "harmonic modes at Γ, from force constants, Born charges and Raman tensors by perturbation theory in r²SCAN, with Placzek's formula for a powder's areas at 532 nm and 300 K, off resonance", "program": "The DFT code, with our own scripts for the modes, their symmetries and their areas", "known_error": "In our tests on 40 insulators, half of 110 measured Raman lines were met within 1.4%, and nine in ten within 7%; the line of largest area was the one that is measured strongest in 8 of 10 crystals (whose spectra we took from memory), and no efficiency was set against a measured one."}, "notes": ["Strongest means of largest area. Widths aren't calculated, and a narrow line may stand taller.", "Only a few kinds of bond are examined in naming a mode's motion, so it may also stretch others.", "Polar modes are given at their transverse frequencies, with only the Raman area that is scattered within about 15 cm⁻¹ of those. Their longitudinal and oblique waves scatter at other frequencies, and are left out of the lines, the total and the shares.", "Stability away from Γ wasn't calculated.", "The values leave out spin–orbit coupling.", "The remaining notes are on the crystal's structure and ground state.", "In a wide-gap oxide of Ti, V, Nb, Ta, Mo or W, the gap in r²SCAN is typically 0 to 15% below the measured edge of absorption, by our tests."], "values": {"lines_allowed_by_symmetry": 75, "strongest_line_cm-1": 942, "strongest_line_percent_of_area": 12, "strongest_line_efficiency_1e-9_per_cm_per_sr": 380, "total_efficiency_1e-9_per_cm_per_sr": 3200, "lines": [{"frequency_cm-1": 46, "symmetry": "A", "area_percent_of_strongest": null, "kinetic_energy_and_motion": "Ba 60%, O 18%"}, {"frequency_cm-1": 50, "symmetry": "B", "area_percent_of_strongest": null, "kinetic_energy_and_motion": "Ba 56%, O 26%"}, {"frequency_cm-1": 60, "symmetry": "A", "area_percent_of_strongest": 21, "kinetic_energy_and_motion": "Ba 34%, O 29%, Te 19%"}, {"frequency_cm-1": 64, "symmetry": "B", "area_percent_of_strongest": 9, "kinetic_energy_and_motion": "Ba 59%, Mo 21%, O 17%"}, {"frequency_cm-1": 71, "symmetry": "B", "area_percent_of_strongest": 23, "kinetic_energy_and_motion": "Te 41%, Mo 33%, O 22%"}, {"frequency_cm-1": 74, "symmetry": "A", "area_percent_of_strongest": 19, "kinetic_energy_and_motion": "Ba 53%, O 18%, Mo 16%"}, {"frequency_cm-1": 82, "symmetry": "A", "area_percent_of_strongest": 9, "kinetic_energy_and_motion": "Te 27%, O 26%, Ba 25%"}, {"frequency_cm-1": 92, "symmetry": "B", "area_percent_of_strongest": 6, "kinetic_energy_and_motion": "O 39%, Mo 23%, Ba 21%"}, {"frequency_cm-1": 92, "symmetry": "A", "area_percent_of_strongest": 9, "kinetic_energy_and_motion": "Ba 68%"}, {"frequency_cm-1": 97, "symmetry": "B", "area_percent_of_strongest": 4, "kinetic_energy_and_motion": "O 34%, Ba 33%, Mo 27%"}, {"frequency_cm-1": 98, "symmetry": "A", "area_percent_of_strongest": 15, "kinetic_energy_and_motion": "Te 32%, Mo 29%, O 26%"}, {"frequency_cm-1": 105, "symmetry": "A", "area_percent_of_strongest": 6, "kinetic_energy_and_motion": "O 50%, Mo 41%"}, {"frequency_cm-1": 111, "symmetry": "B", "area_percent_of_strongest": 8, "kinetic_energy_and_motion": "Ba 53%, O 25%"}, {"frequency_cm-1": 126, "symmetry": "A", "area_percent_of_strongest": 24, "kinetic_energy_and_motion": "O 58%, Te 21%"}, {"frequency_cm-1": 127, "symmetry": "B", "area_percent_of_strongest": 11, "kinetic_energy_and_motion": "O 47%, Mo 36%, Te 16%"}, {"frequency_cm-1": 139, "symmetry": "A", "area_percent_of_strongest": 15, "kinetic_energy_and_motion": "O 45%, Mo 41%"}, {"frequency_cm-1": 147, "symmetry": "A", "area_percent_of_strongest": 7, "kinetic_energy_and_motion": "O 48%, Mo 47%"}, {"frequency_cm-1": 150, "symmetry": "B", "area_percent_of_strongest": 4, "kinetic_energy_and_motion": "O 56%, Mo 18%"}, {"frequency_cm-1": 156, "symmetry": "B", "area_percent_of_strongest": 4, "kinetic_energy_and_motion": "O 66%, Te 18%"}, {"frequency_cm-1": 171, "symmetry": "A", "area_percent_of_strongest": 14, "kinetic_energy_and_motion": "O 70%"}, {"frequency_cm-1": 172, "symmetry": "B", "area_percent_of_strongest": 6, "kinetic_energy_and_motion": "O 52%, Mo 28%, Te 19%"}, {"frequency_cm-1": 173, "symmetry": "B", "area_percent_of_strongest": "<1", "kinetic_energy_and_motion": "O 77%, Mo 15%"}, {"frequency_cm-1": 174, "symmetry": "A", "area_percent_of_strongest": 6, "kinetic_energy_and_motion": "O 77%, Te 17%"}, {"frequency_cm-1": 180, "symmetry": "A", "area_percent_of_strongest": 10, "kinetic_energy_and_motion": "O 67%, Mo 18%"}, {"frequency_cm-1": 194, "symmetry": "B", "area_percent_of_strongest": 10, "kinetic_energy_and_motion": "O 57%, Te 23%, Mo 20%"}, {"frequency_cm-1": 207, "symmetry": "A", "area_percent_of_strongest": 7, "kinetic_energy_and_motion": "O 61%, Mo 33%"}, {"frequency_cm-1": 210, "symmetry": "B", "area_percent_of_strongest": 3, "kinetic_energy_and_motion": "O 86%"}, {"frequency_cm-1": 217, "symmetry": "A", "area_percent_of_strongest": 5, "kinetic_energy_and_motion": "O 56%, Mo 33%"}, {"frequency_cm-1": 220, "symmetry": "A", "area_percent_of_strongest": 20, "kinetic_energy_and_motion": "O 60%, Mo 25%"}, {"frequency_cm-1": 221, "symmetry": "B", "area_percent_of_strongest": 12, "kinetic_energy_and_motion": "O 69%, Mo 20%"}, {"frequency_cm-1": 233, "symmetry": "B", "area_percent_of_strongest": 6, "kinetic_energy_and_motion": "O 58%, Mo 27%, Te 15%"}, {"frequency_cm-1": 253, "symmetry": "A", "area_percent_of_strongest": 6, "kinetic_energy_and_motion": "O 90%"}, {"frequency_cm-1": 254, "symmetry": "B", "area_percent_of_strongest": 10, "kinetic_energy_and_motion": "O 80%, Mo 18%"}, {"frequency_cm-1": 270, "symmetry": "A", "area_percent_of_strongest": 18, "kinetic_energy_and_motion": "O 85%"}, {"frequency_cm-1": 270, "symmetry": "B", "area_percent_of_strongest": 8, "kinetic_energy_and_motion": "O 70%, Mo 21%"}, {"frequency_cm-1": 298, "symmetry": "A", "area_percent_of_strongest": 13, "kinetic_energy_and_motion": "O 73%, Mo 16%"}, {"frequency_cm-1": 310, "symmetry": "B", "area_percent_of_strongest": 25, "kinetic_energy_and_motion": "O 77%, Mo 22%"}, {"frequency_cm-1": 316, "symmetry": "A", "area_percent_of_strongest": 22, "kinetic_energy_and_motion": "O 86%"}, {"frequency_cm-1": 331, "symmetry": "B", "area_percent_of_strongest": 13, "kinetic_energy_and_motion": "O 92%"}, {"frequency_cm-1": 334, "symmetry": "A", "area_percent_of_strongest": 23, "kinetic_energy_and_motion": "O 91%"}, {"frequency_cm-1": 348, "symmetry": "A", "area_percent_of_strongest": 10, "kinetic_energy_and_motion": "O 92%"}, {"frequency_cm-1": 359, "symmetry": "B", "area_percent_of_strongest": 3, "kinetic_energy_and_motion": "O 86%"}, {"frequency_cm-1": 367, "symmetry": "B", "area_percent_of_strongest": 3, "kinetic_energy_and_motion": "O 80%, Mo 20%"}, {"frequency_cm-1": 373, "symmetry": "A", "area_percent_of_strongest": 12, "kinetic_energy_and_motion": "O 94%"}, {"frequency_cm-1": 375, "symmetry": "B", "area_percent_of_strongest": 3, "kinetic_energy_and_motion": "O 88%"}, {"frequency_cm-1": 380, "symmetry": "A", "area_percent_of_strongest": 4, "kinetic_energy_and_motion": "O 73%, Mo 25%"}, {"frequency_cm-1": 389, "symmetry": "A", "area_percent_of_strongest": 11, "kinetic_energy_and_motion": "O 95%"}, {"frequency_cm-1": 397, "symmetry": "B", "area_percent_of_strongest": 3, "kinetic_energy_and_motion": "O 88%"}, {"frequency_cm-1": 403, "symmetry": "B", "area_percent_of_strongest": 2, "kinetic_energy_and_motion": "O 93%"}, {"frequency_cm-1": 405, "symmetry": "A", "area_percent_of_strongest": 5, "kinetic_energy_and_motion": "O 94%"}, {"frequency_cm-1": 441, "symmetry": "B", "area_percent_of_strongest": 2, "kinetic_energy_and_motion": "O 97%"}, {"frequency_cm-1": 451, "symmetry": "B", "area_percent_of_strongest": 4, "kinetic_energy_and_motion": "O 89%"}, {"frequency_cm-1": 463, "symmetry": "B", "area_percent_of_strongest": 4, "kinetic_energy_and_motion": "O 86%"}, {"frequency_cm-1": 463, "symmetry": "A", "area_percent_of_strongest": 18, "kinetic_energy_and_motion": "O 82%, Mo 17%"}, {"frequency_cm-1": 482, "symmetry": "A", "area_percent_of_strongest": 4, "kinetic_energy_and_motion": "O 95%"}, {"frequency_cm-1": 548, "symmetry": "A", "area_percent_of_strongest": 18, "kinetic_energy_and_motion": "O 94%"}, {"frequency_cm-1": 568, "symmetry": "B", "area_percent_of_strongest": 5, "kinetic_energy_and_motion": "O 95%"}, {"frequency_cm-1": 586, "symmetry": "B", "area_percent_of_strongest": 6, "kinetic_energy_and_motion": "O 93%"}, {"frequency_cm-1": 606, "symmetry": "A", "area_percent_of_strongest": 10, "kinetic_energy_and_motion": "O 94%"}, {"frequency_cm-1": 632, "symmetry": "A", "area_percent_of_strongest": 11, "kinetic_energy_and_motion": "O 94%"}, {"frequency_cm-1": 639, "symmetry": "B", "area_percent_of_strongest": 12, "kinetic_energy_and_motion": "O 93%"}, {"frequency_cm-1": 656, "symmetry": "A", "area_percent_of_strongest": 57, "kinetic_energy_and_motion": "O 93%"}, {"frequency_cm-1": 677, "symmetry": "B", "area_percent_of_strongest": 16, "kinetic_energy_and_motion": "O 92%"}, {"frequency_cm-1": 741, "symmetry": "A", "area_percent_of_strongest": 9, "kinetic_energy_and_motion": "O 91%"}, {"frequency_cm-1": 745, "symmetry": "B", "area_percent_of_strongest": 2, "kinetic_energy_and_motion": "O 88%; stretches Mo–O"}, {"frequency_cm-1": 747, "symmetry": "A", "area_percent_of_strongest": 3, "kinetic_energy_and_motion": "O 86%; stretches Mo–O"}, {"frequency_cm-1": 760, "symmetry": "B", "area_percent_of_strongest": 2, "kinetic_energy_and_motion": "O 88%; stretches Mo–O"}, {"frequency_cm-1": 840, "symmetry": "A", "area_percent_of_strongest": 2, "kinetic_energy_and_motion": "O 83%, Mo 17%; stretches Mo–O"}, {"frequency_cm-1": 857, "symmetry": "B", "area_percent_of_strongest": 3, "kinetic_energy_and_motion": "O 84%, Mo 15%; stretches Mo–O"}, {"frequency_cm-1": 876, "symmetry": "A", "area_percent_of_strongest": 11, "kinetic_energy_and_motion": "O 84%, Mo 16%; stretches Mo–O"}, {"frequency_cm-1": 888, "symmetry": "B", "area_percent_of_strongest": 12, "kinetic_energy_and_motion": "O 84%, Mo 16%; stretches Mo–O"}, {"frequency_cm-1": 916, "symmetry": "B", "area_percent_of_strongest": 5, "kinetic_energy_and_motion": "O 93%; stretches Mo–O"}, {"frequency_cm-1": 918, "symmetry": "A", "area_percent_of_strongest": 11, "kinetic_energy_and_motion": "O 93%; stretches Mo–O"}, {"frequency_cm-1": 930, "symmetry": "B", "area_percent_of_strongest": 24, "kinetic_energy_and_motion": "O 90%; stretches Mo–O"}, {"frequency_cm-1": 942, "symmetry": "A", "area_percent_of_strongest": 100, "kinetic_energy_and_motion": "O 90%; stretches Mo–O"}], "optical_modes_by_where_symmetry_allows_them": {"Raman and infrared": "38A + 37B"}, "mean_electronic_permittivity": 4.34}, "structure": {"cell": {"a": 5.566, "b": 7.488, "c": 8.852, "beta": 90.74}, "sites": [["Ba", "2a", 0.2221, 0, 0.4333], ["Mo", "2a", 0.2759, 0.5273, 0.2719], ["Mo", "2a", 0.2893, 0.7065, 0.8254], ["Te", "2a", 0.1168, 0.2682, 0.9227], ["O", "2a", 0.0029, 0.1492, 0.6947], ["O", "2a", 0.0393, 0.4864, 0.8312], ["O", "2a", 0.0484, 0.3492, 0.1289], ["O", "2a", 0.2103, 0.6868, 0.0578], ["O", "2a", 0.211, 0.7237, 0.6343], ["O", "2a", 0.2737, 0.3727, 0.4183], ["O", "2a", 0.4716, 0.9081, 0.8566], ["O", "2a", 0.4844, 0.0495, 0.171], ["O", "2a", 0.4823, 0.6845, 0.3363]], "relaxed_in": "r²SCAN", "starting_structure": "a measured one from the Crystallography Open Database"}, "ground_state": {"method": "r²SCAN", "program": "dft", "energy_above_hull_meV_per_atom": 4, "magnetic_order": "none"}, "notes_on_the_results": {"notes": ["Its lines under 50 cm⁻¹ aren't counted among the strongest, in the shares or in the efficiencies. They lie close to the laser's own line, and their areas go nearly as the inverse square of an unsure frequency. As calculated, and in percent of the strongest line above 50 cm⁻¹, those areas are 23 at 46 and 12 at 50 cm⁻¹.", "In the vibration at 942 cm⁻¹, with the largest move of an atom taken as 0.1 Å, the first-order changes of length include −0.01 to +0.11 Å for Mo–O (1.72 to 2.03 Å long, and changing most at 1.74), −0.07 to −0.01 Å for Ba–O (2.73 to 3.23 Å long, and changing most at 2.81) and −0.02 to 0.00 Å for Mo–Te (3.23 to 3.75 Å long, and changing most at 3.75).", "For the three strongest lines above 50 cm⁻¹, the sites with at least 15% of the kinetic energy are: O6 (31%), O9 (24%), O8 (17%) and O5 (16%) in the A line at 942 cm⁻¹; O4 (42%) and O1 (31%) in the A line at 656 cm⁻¹; O5 (37%), Mo2 (19%) and O1 (16%) in the B line at 310 cm⁻¹. An element's sites are numbered in the structure's order."]}, "run_times": {"this_property": ["r²SCAN DFPT Γ-point phonons, permittivity and Born charges with their ground state (26 atoms, 24 k-points, further k-points of its own for the field's response): 2.4 min on 16 vCPUs (Intel Xeon).", "r²SCAN DFPT Γ-point phonons with their ground state (26 atoms, 96 k-points): 7.7 min on 16 vCPUs (Intel Xeon).", "r²SCAN DFPT Raman tensors and χ⁽²⁾ with their ground state (26 atoms, 18 k-points, further k-points of its own for the field's response): 2.1 min on 16 vCPUs (Intel Xeon).", "Together these used 3.3 vCPU-hours."]}}